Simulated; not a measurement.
{"formula": "Cd4Te3Se", "space_group": "Pmm2", "property": "a calculation that gave no result", "of": {"calculation": "a switching path"}, "method": {"name": "a switching path, for the crystal as relaxed in r²SCAN+rVV10", "program": "The DFT code for the ground state"}, "notes": ["The remaining notes are on the crystal's structure and ground state.", "Without spin–orbit coupling, a narrow gap in r²SCAN+rVV10 of a compound of Sb, Te, Hg or Tl can be too wide as well as too narrow.", "With spin–orbit coupling a gap in r²SCAN+rVV10 is usually too narrow, so it needn't be nearer the real one than the gap without."], "structure": {"cell": {"a": 4.538, "b": 9.084, "c": 6.394}, "sites": [["Cd", "1a", 0, 0, 0], ["Cd", "1b", 0, 0.5, 0.0353], ["Cd", "2h", 0.5, 0.2618, 0.5], ["Te", "1c", 0.5, 0, 0.2603], ["Te", "2g", 0, 0.2581, 0.7595], ["Se", "1d", 0.5, 0.5, 0.2581]], "relaxed_in": "r²SCAN+rVV10", "starting_structure": "a calculated one from the Materials Project"}, "ground_state": {"method": "r²SCAN+rVV10", "program": "dft", "energy_above_hull_meV_per_atom": 8, "magnetic_order": "none"}, "notes_on_the_results": {"notes": ["The polarisation would be the change from a reference, a non-polar structure halfway to the reversed crystal, and each one that DFT was given couldn't be relaxed, or changed too far as it relaxed. The search found only far references, which take a large shear, or a shift of over 1.2 Å for some atom or 0.56 Å as a root mean square. A real crystal may well not switch by so long a route. Of three far references that were found, DFT was given only the nearest two."]}, "run_times": {"this_calculation": ["The learned potential PET-OMat, screening of polarisation-switching paths (8 atoms, 3 paths): 22 s on 4 vCPUs (AMD EPYC).", "r²SCAN+rVV10 relaxation, 5 runs (8 atoms): from 8 s (84 k-points, 2 steps) to 18 s (72 k-points, 8 steps) on 16 vCPUs (AMD EPYC), summing to 65 s.", "r²SCAN+rVV10 single point (8 atoms, 432 k-points): 16 s on 4 vCPUs (AMD EPYC).", "r²SCAN+rVV10 relaxation, unconverged (8 atoms, 80 k-points, 30 steps): 65 s on 16 vCPUs (AMD EPYC).", "Together these used 37 vCPU-minutes."]}}